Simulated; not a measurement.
{"formula": "KSi2P3", "space_group": "C2/c", "property": "relaxed structure and ground state", "method": {"name": "LDA", "program": "dft", "in_general": "The crystal is relaxed with density functional theory in a plane-wave PAW code, using LDA, the local density approximation, with spin. DFT starts from a learned potential's guess (PET-MAD or PET-OMat) where that lies near the starting structure, and from the starting structure too where the guess goes far. A few collinear magnetic orders are tried wherever a moment survives, and the relaxation keeps the starting symmetry unless such an order lowers it. All this is at 0 K, for perfectly ordered crystals, without zero-point energy, spin–orbit coupling, a Hubbard U or long-range dispersion forces.", "caveats": ["Its PAW files were made for PBE, and in tests two programs' LDA formation energies typically differed by 0.01 eV per atom, and by 0.02 in oxides."]}, "values": {"volume_Å3_per_atom": 21.49, "density_g_per_cm3": 2.42, "formation_energy_eV_per_atom": -0.375, "band_gap_eV": 0.88, "least_direct_gap_eV": 0.97, "magnetic_order": "none"}, "structure": {"cell": {"a": 10.03, "b": 10.028, "c": 20.667, "beta": 96.94}, "sites": [["K", "8f", 0.0793, 0.1878, 0.0678], ["K", "8f", 0.1703, 0.4375, 0.4322], ["Si", "4e", 0, 0.0619, 0.25], ["Si", "4e", 0, 0.5634, 0.25], ["Si", "8f", 0.0312, 0.1874, 0.875], ["Si", "8f", 0.2188, 0.4375, 0.6249], ["Si", "8f", 0.2492, 0.1874, 0.75], ["P", "8f", 0.0777, 0.3125, 0.5606], ["P", "8f", 0.0989, 0.4282, 0.1827], ["P", "8f", 0.1176, 0.0529, 0.6824], ["P", "8f", 0.1325, 0.197, 0.3174], ["P", "8f", 0.1514, 0.3219, 0.8176], ["P", "8f", 0.1723, 0.0625, 0.9394]], "relaxed_in": "LDA", "starting_structure": "a measured one from the Crystallography Open Database", "before_relaxation": {"space_group": "C2/c", "cell": {"a": 10.133, "b": 10.138, "c": 21.118, "beta": 96.88}, "sites": [["K", "8f", 0.079, 0.1879, 0.067], ["K", "8f", 0.1706, 0.4373, 0.433], ["Si", "4e", 0, 0.061, 0.25], ["Si", "4e", 0, 0.564, 0.25], ["Si", "8f", 0.031, 0.1875, 0.8736], ["Si", "8f", 0.2192, 0.4375, 0.6266], ["Si", "8f", 0.2484, 0.1877, 0.75], ["P", "8f", 0.0787, 0.3125, 0.5639], ["P", "8f", 0.1013, 0.4301, 0.1847], ["P", "8f", 0.1156, 0.0556, 0.6838], ["P", "8f", 0.134, 0.1953, 0.3153], ["P", "8f", 0.1488, 0.3195, 0.8164], ["P", "8f", 0.1718, 0.0623, 0.9361]]}}, "measured": ["Measured at an unlisted temperature: a = 10.133 Å, b = 10.138 Å, c = 21.118 Å and β = 96.88° (Feng et al., Journal of Solid State Chemistry, 2013; COD 1562574). The relaxed volume is 4.2% smaller. In the measured cell, the relaxed fractional coordinates put every atom within 0.07 Å of its measured place."], "notes_on_the_results": {"notes": ["Relaxed KSi₂P₃: space group C2/c, 48 atoms in the primitive cell, 21.49 Å³ per atom, 2.42 g/cm³", "Neighbours: K1 and K2 have 8 P at 3.17 to 3.55 Å and 2 K at 3.54 to 3.55 Å. Si1, Si2 and Si5 have 4 P at 2.25 to 2.26 Å [SiP₄ tetrahedron, angles 104 to 119°]. Si3 and Si4 have 4 P at 2.21 to 2.24 Å [SiP₄ tetrahedron, angles 107 to 117°]. P1 and P6 have 2 Si at 2.21 Å (107° apart) and 4 K at 3.17 to 3.55 Å. P2, P3, P4 and P5 have 3 Si at 2.24 to 2.26 Å and 2 K at 3.37 Å. The shortest Si–Si distance is 3.54 Å and K–Si 3.95 Å.", "Formation energy: −0.375 eV per atom, from bcc K (space group Im-3m), Si (space group Fd-3m) and black P (space group Cmce; measured enthalpies usually start from red P or else from white P, which lies higher).", "Magnetism: no moments survive from a start with parallel spins.", "Band gap (LDA): 0.88 eV, indirect, from a point near k = (0.33, 0.33, 0.05) to Γ. At their nearest, the two edges' k-points lie 0.29 Å⁻¹ apart. The least direct gap is 0.97 eV, at Γ. Here k is in the reciprocal axes of the conventional cell."]}, "run_times": {"this_calculation": ["The learned potential PET-MAD, first guess at the structure, which DFT may not use (48 atoms): 13 s on 4 vCPUs (AMD EPYC).", "LDA single point, 2 runs (48 atoms): 14 s (48 k-points) and 16 s (15 k-points, spin-polarised) on 16 vCPUs (AMD EPYC).", "LDA relaxation (48 atoms, 18 k-points, 6 steps): 15 s on 16 vCPUs (AMD EPYC).", "LDA single point with band energies, 3 runs (48 atoms, 24 k-points): from 15 s (bands at 15 k-points) to 28 s (bands at 48 k-points) on 16 vCPUs (AMD EPYC), summing to 66 s.", "Together these used 30 vCPU-minutes."]}}